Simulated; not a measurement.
{"formula": "La2CuZnO6", "space_group": "R-3", "property": "optical response and colour of a metal", "method": {"name": "r²SCAN", "program": "dft", "known_error": "In our tests on 21 metals, its reflectance near 633 nm missed the measured one by 4 percentage points in the median, but by 19 to 28 in copper, TiN and AuAl₂, and in an earlier test by 38 in VN."}, "notes": ["The spectrum is that of independent particles, without local fields or spin–orbit coupling. The free electrons' damping isn't calculated, but taken as 0.1 eV. The transitions between bands are smeared by 0.1 eV, and their lifetimes, which would smooth peaks and dips, are left out.", "A reflectance is a flat surface's at normal incidence, and the colour is that of its mirror reflection in daylight. They and ε are means over polarisations. The film is free-standing and has that mean ε, and the sunlight is AM1.5G. The sphere is far smaller than the wavelength, and a value for a range is a mean over photon energy.", "These are the figures of the magnetic order that is given, and can change much with that order. The plasma energy and colour can be far off if the moments are false. r²SCAN misplaces the f levels of La, so the transitions from or to them are unreliable.", "The lowest plasmon is taken as the first energy at which ε₁ rises through zero with an ε₂ under 2, or under 5 if that zero is sharp. The strongest peak of energy loss can lie far higher. Over 8 eV ε₁ often grazes zero, so the plasmon can be many eV wide, and another zero could have counted. Its energy hasn't been tested against measurement.", "The remaining notes are on the crystal's structure and ground state.", "Without a U, r²SCAN can turn an insulating oxide or halide with moments into a metal.", "r²SCAN can give a metal moments that are too large, or that the real one lacks, and can choose the wrong order."], "caution": "The crystal's structure or ground state is in some doubt; see the notes after the results.", "structure": {"cell": {"a": 5.542, "c": 13.214}, "sites": [["La", "6c", 0, 0, 0.2493], ["Cu", "3a", 0, 0, 0], ["Zn", "3b", 0, 0, 0.5], ["O", "18f", 0.0086, 0.4453, 0.7491]], "relaxed_in": "r²SCAN", "starting_structure": "a calculated one from the Alexandria database"}, "values": {"unscreened_plasma_energy_of_free_electrons_eV": 1.99, "least_unscreened_plasma_energy_over_polarisations_eV": 1.89, "polarisation_of_plasmon_and_onset": "along c", "lowest_plasmon_eV": 10.01, "interband_onset_eV": null, "reflectance_percent": {"450 nm": 20, "550 nm": 34, "633 nm": 38, "650 nm": 40}, "permittivity_at_633_nm": {"ε1": -0.69, "ε2": 6.7}, "interband_ε2": {"0.5 eV": 8.2, "0.75 eV": 2.8, "1 eV": 3.3, "1.25 eV": 15, "1.5 eV": 15, "2 eV": 6.5, "3 eV": 2.2, "5 eV": 0.8}, "plasmonic_quality_−ε1/ε2_at_633_nm": 0.1, "colour_CIELAB": {"L*": 65, "a*": -2, "b*": 21, "C*": 21}, "sunlight_absorbed_by_an_opaque_piece_percent": 64, "daylight_through_a_10_nm_film_percent": 59, "width_of_hyperbolic_range_eV": 0.0, "absorption_of_a_small_sphere_in_water_um2_per_um3": {"400 to 700 nm": 31, "700 to 1350 nm": 7.5}, "mean_interband_ε2_from_800_to_2500_nm": 8.5}, "ground_state": {"method": "r²SCAN", "program": "dft", "energy_above_hull_meV_per_atom": 46, "magnetic_order": "ferromagnetic"}, "notes_on_the_results": {"notes": ["The free electrons' plasma energy is 1.99 eV (1.9 across c and 2.2 along c). The plasmon is given for light polarised along c, where the crystal conducts best. That polarisation's ε₁ first rises through zero at 0.78 eV, but with an ε₂ of 3.4 that is too damped to count as a plasmon. With such a loss a zero counts only if its width is under a fifth of its energy, and this one's width is 0.16 eV, which depends on the assumed damping. The lowest zero that is sharp, or has little loss, is the plasmon at 10.01 eV.", "Up to 8 eV, the mean ε₂ of the transitions between bands has local peaks of 18 at 1.4 eV and 3.7 at 6.4 eV. For light polarised along c, the ε₂ of the transitions between bands is already over 1 at 0.3 eV, the lowest energy that is looked at, so no onset is given. But it falls under 1 higher up. Counting only energies below 5 eV, it stays there longest from 3.93 eV, and that stretch ends at 5.35 eV. A clear window, in which it stays under 1 just above the plasmon, is looked for only where the plasmon lies under 5 eV.", "Between 0.5 and 5 eV, a small sphere of it in water absorbs with its most prominent peak at 2.44 eV, where its cross-section for each volume is 39 μm² per μm³ and ε is −0.44 + 4.3i for the polarisation that absorbs most. The sphere's plasmon needs ε₁ near −3.5 and a small ε₂.", "From 2.42 eV to 2.57 eV, ε₁ is negative for one polarisation and positive for another, and that is the widest of several such stretches. But to count as hyperbolic it has to be larger in size than ε₂ in both, and no such range is 0.05 eV wide. Within that stretch it comes nearest at 2.47 eV, where ε is −0.34 + 4.1i across c and 0.28 + 3.4i along c.", "The remaining notes are on the crystal's structure and ground state.", "The Cu ions lie on a symmetry axis and, by a rough count from the net moment, may have their d level partly filled, and no run started from a Jahn–Teller distortion that alternates from ion to ion. So r²SCAN could have missed a gap that needs such a distortion, or an order of the orbitals or charges."]}, "run_times": {"this_property": ["r²SCAN single point with independent-particle optics (10 atoms, 1,024 k-points, 109 bands, k·p interpolation between the k-points, spin-polarised): 49 s on 16 vCPUs (AMD EPYC)."]}}